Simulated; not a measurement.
{"film": "amorphous In–Ga–Zn oxide (In:Ga:Zn = 3:1:2)", "defect": "an oxygen vacancy", "method": "Plane-wave PAW DFT in VASP 6.6.1, with the potentials In_d, Ga_d_GW, Zn, O and H, at 450 eV, in a periodic amorphous cell of about 72 metal atoms, made self-consistent at the one k-point (¼, ¼, ¼). Each run begins with a rough one in PBEsol, which in a charged cell gives a BRMIX warning, as it starts from neutral atoms. Every run is a single point at a structure that r²SCAN relaxed in our DFT code, in a cell that a learned potential had quenched. A defect's structure is a minimum from a search about one site. It needn't be the lowest there, nor its charge the stable one. The cell has one defect for about 100 O, and a uniform background cancels any charge. Its O are matched to the perfect film's by the least movement, which also names any vacant site, and a distance from the defect is from the nearest of that site and its H. r²SCAN and LAK are meta-GGAs, and HSE06 is a screened hybrid. A quadrupole coupling, as NMR sees it, is C_Q = eQV_zz/h, where V_zz is the largest principal value in size of the electric field gradient at the nucleus, with the atoms at rest and no spin. η is that tensor's asymmetry, from 0 to 1, and near 1 the sign of C_Q means little. Q is 2.85783 for ²H, −25.58 for ¹⁷O, 772 for ¹¹⁵In, 107 for ⁷¹Ga and 122 for ⁶⁷Zn, in mb (Pyykkö, Mol. Phys. 116, 1328, 2018), the last good to 8%. The cores are frozen, so their polarisation is left out. The atoms described are any H, any hydroxyl's O, the nearest metal to any H on metal and, where electrons are trapped, the nearby metal or pair of metals whose spheres gain most s electrons in r²SCAN. Beside an H, those must also match the metals that hold the electrons in our DFT code. If that leaves no O or no metal, the most changed one is added, which is that within 4 Å whose 1s level the defect moves most, up or down. In, Ga and Zn count as bonded to O within 2.65, 2.35 and 2.5 Å, and to H within 2.45, 2.2 and 2.25, and H to O within 1.3.", "film's_making": "The film is modelled by 7 cubic, periodic and stoichiometric cells of 168 atoms, with no surface and no hydrogen of their own. A learned potential cooled each from a melt, at 10 K/ps from 1,900 to 700 K, at no pressure. 1 more of this film's cells was dropped for beginning to crystallise. r²SCAN relaxed the cells to zero pressure, though a cube keeps a shear stress of about 1 GPa, and aged them: it put a vacancy (neutral, and +2) or a proton at each O, or a hydride beside each metal atom, relaxed, undid that and relaxed again, and kept any form that was over 0.04 eV lower with no O–O or metal–metal bond. A wider search can still find lower ones. A sputtered or ALD film isn't made so, and its structure may differ.", "known_errors": "Against PySCF's r²SCAN with all electrons in 11 small molecules, the gradients at In, Ga and Zn were on average 10 to 12% too small with the usual potentials, and 2 to 4% with semicore ones, which free the next s and p shells. With either they were about 4% too small at O, and 3% too large at H. In four cells of amorphous InGaZnO₄, semicore potentials raised In's by 10%, Ga's by 9% and Zn's by 4%. No value here is corrected for that. In five defects' cells with the usual potentials, a cutoff of 600 eV or four k-points moved an element's in r²SCAN by under 1% on average. No larger cell was tried, and no second code has repeated a film.", "lab_check": "Against seven measured couplings of Zn, Ga and O in crystalline oxides and hydroxides, r²SCAN's median miss was 20%, which misses our bar of 15%, LAK's 20% and HSE06's 18%. r²SCAN's were 20 to 26% too small at three Ga, 43% at the one Zn, and up to 17% too large at three O. With semicore potentials, which we tried afterwards, its median miss was 18%. We found none at In or H, or in a film.", "series": "Quadrupole couplings: oxygen vacancies in amorphous In–Ga–Zn oxide (In:Ga:Zn = 3:1:2)", "cell": {"name": "cell 3, site 78", "atoms_with_no_defect": "In36 Ga12 Zn24 O96", "side_Å": 13.04, "film's_density_g/cm³": 6.19}, "charge": "0", "metals_about_the_vacant_site_in_the_perfect_film": "In2GaZn", "atoms_within_4_Å_of_the_defect_or_described_below,_by_their_numbers_in_this_cell,_xyz_in_Å": "the vacant site: 0.00 0.00 0.00; Ga 41: 1.46 -0.08 -0.03; In 32: -1.12 1.47 -0.58; Zn 53: -0.43 -0.70 1.87; O 109: 1.16 -1.82 0.62; In 7: -0.64 -2.46 -0.55; O 87: -1.89 -1.61 0.89; O 98: 0.08 1.06 2.64; O 127: 0.59 2.16 -1.81; O 103: 2.43 0.88 1.35; Ga 46: 1.14 2.35 1.55; O 86: -2.56 1.31 1.06; O 141: -2.60 -0.11 -1.63; O 130: 2.81 0.02 -1.36; O 90: 0.37 -2.08 -2.30; O 145: -0.36 3.16 0.66; Zn 63: -3.54 -0.31 0.16; Zn 49: -1.70 1.95 2.71; Zn 65: 1.92 -1.22 -3.00; O 121: 0.00 -1.64 3.55; O 73: 2.27 3.21 0.07; Zn 58: 3.29 1.96 -1.00; O 115: -2.15 2.72 -1.98", "about_this_form": ["In r²SCAN this form's highest filled level lies 0.3 to 0.7 eV under the conduction edge. ", "The perfect film here is a lower form of the cell, to which the search for this defect led."], "nuclei": [{"nucleus": "¹⁷O of atom 109", "is": "the most changed O within 4 Å", "neighbours_(and_how_many_O_each_metal_has)": "Ga at 1.88 Å (3 O), Zn at 1.96 Å (4 O), In at 2.24 Å (5 O), Zn at 2.31 Å (4 O)", "from_the_defect_Å": 2.24, "in_the_perfect_film": "Ga at 1.81 Å (4 O), Zn at 1.87 Å (4 O), In at 2.27 Å (6 O)", "moved_from_there_Å": 0.38, "in_the_perfect_film_in_r²SCAN": {"C_Q_MHz": -3.23, "η": 0.97}, "C_Q_MHz": {"r²SCAN": -3.2, "LAK": -2.98, "HSE06": -3.14}, "η": {"r²SCAN": 0.73, "LAK": 0.78, "HSE06": 0.78}}, {"nucleus": "⁷¹Ga of atom 41", "is": "a metal with a share of the trapped electrons", "neighbours": "O at 1.88, 1.89 and 1.94 Å; nearest metal Zn at 2.75 Å", "from_the_defect_Å": 1.46, "in_the_perfect_film": "O at 1.81, 1.85, 1.86 and 1.87 Å; nearest metal Zn at 2.95 Å", "moved_from_there_Å": 0.45, "s_electrons_gained_in_r²SCAN": 0.1, "in_the_perfect_film_in_r²SCAN": {"C_Q_MHz": -14.5, "η": 0.79}, "C_Q_MHz": {"r²SCAN": 10.8, "LAK": 11.8, "HSE06": 11.6}, "η": {"r²SCAN": 0.87, "LAK": 0.76, "HSE06": 0.78}}, {"nucleus": "¹¹⁵In of atom 32", "is": "a metal with a share of the trapped electrons", "neighbours": "O at 2.14, 2.18, 2.22, 2.23 and 2.40 Å; nearest metal Ga at 3.06 Å", "from_the_defect_Å": 1.94, "in_the_perfect_film": "O at 2.11, 2.13, 2.18, 2.20, 2.21 and 2.36 Å; nearest metal Zn at 3.10 Å", "moved_from_there_Å": 0.2, "s_electrons_gained_in_r²SCAN": 0.05, "in_the_perfect_film_in_r²SCAN": {"C_Q_MHz": 170, "η": 0.77}, "C_Q_MHz": {"r²SCAN": 148, "LAK": 152, "HSE06": 160}, "η": {"r²SCAN": 0.29, "LAK": 0.17, "HSE06": 0.21}}], "other_atoms_within_4_Å": {"columns": "the atom (and its neighbours), its distance from the defect in Å, C_Q in MHz in the perfect film in r²SCAN, the same here in r²SCAN, LAK and HSE06, and η here in r²SCAN", "rows": ["Zn 53 (4 O) 2.05 35.1 28.1 28.7 28.5 0.59", "In 7 (5 O, was 6 O) 2.60 -221 -206 -204 -220 0.46", "O 87 (In2Zn2) 2.63 -2.26 2.91 2.77 3.02 0.47", "O 98 (GaZn3) 2.84 -3.59 -3.20 -3.09 -3.32 0.71", "O 127 (In3) 2.88 -4.05 3.48 3.23 -3.57 0.86", "O 103 (Ga3) 2.92 6.16 5.83 5.57 5.97 0.62", "Ga 46 (5 O) 3.03 12.9 11.3 11.4 11.6 0.58", "O 86 (InZn3) 3.06 -2.85 -2.93 -2.83 -2.99 0.78", "O 141 (In2Zn2) 3.07 2.58 2.02 1.85 2.25 0.86", "O 130 (GaZn3) 3.12 2.55 3.00 -2.76 3.10 0.97", "O 90 (In2Zn) 3.13 3.94 3.97 3.53 4.28 0.45", "O 145 (In3Ga) 3.25 -2.43 -2.64 -2.58 -2.66 0.50", "Zn 63 (5 O) 3.56 16.2 12.8 13.2 13.0 0.94", "Zn 49 (4 O) 3.75 -11.9 -13.1 -13.5 -13.7 0.67", "Zn 65 (4 O, was 5 O) 3.76 35.1 26.9 27.4 27.5 0.09", "O 121 (InGaZn2) 3.91 3.97 3.52 3.32 3.68 0.34", "O 73 (In2GaZn) 3.93 1.79 1.56 1.51 1.56 0.46", "Zn 58 (4 O) 3.96 13.8 13.0 13.4 13.4 0.85", "O 115 (In3) 3.99 4.91 4.68 4.38 4.97 0.38"]}, "run_times": ["r²SCAN ground state, with core levels and field gradients, in VASP, 2 runs (167 to 168 atoms): 439 to 640 s each on 16 vCPUs (AMD EPYC).", "LAK ground state, with core levels and field gradients, in VASP (167 atoms): 1,142 s on 16 vCPUs (Intel Xeon).", "HSE06 ground state, with core levels and field gradients, in VASP (167 atoms): 3,144 s on 16 vCPUs (AMD EPYC)."]}